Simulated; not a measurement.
{"formula": "Rb5EuMo4O16", "space_group": "P2/m", "property": "effective masses", "method": {"name": "r²SCAN without spin–orbit coupling or phonons, as the bare bands' conductivity masses, averaged over each edge's carriers at 300 K", "program": "The DFT code and BoltzTraP2 26.3.1"}, "notes": ["A carrier's mass is the harmonic mean over directions.", "The distance to the next band is the least at one k-point, among the states within 0.1 eV of the edge.", "A density-of-states mass is that of one band with both spins which would hold as many carriers.", "Spin–orbit coupling on its heavy atoms can change the masses markedly.", "The moments are held in their order, which a real crystal may have lost at 300 K. Another order, even of nearly the same energy, can halve or double a heavy mass.", "Values are capped at 50 mₑ. A heavier mass is only rough, and the interpolation's noise can make it far too light.", "Coordinates of k are in the reciprocal axes of the conventional cell.", "The remaining notes are on the crystal's structure and ground state.", "r²SCAN puts Eu's filled 4f levels too high, which narrows the gap of a compound of divalent Eu or closes it, and its volume can be 5% too small. It also binds trivalent Eu too weakly, by about 0.6 eV for each Eu atom beyond its usual error, in our test against measurement.", "Beside the open 4f shell of trivalent Ce, Eu or Yb, the gap in r²SCAN usually opens at the 4f levels, and was 4 to 8 times too narrow in our tests on five oxides.", "r²SCAN can choose the wrong magnetic order, or give one to a crystal that really has none."], "caution": "Some of these results are doubtful; see the notes after them.", "values": {"electron_mass_mₑ": "over 50", "electron_masses_by_direction_mₑ": {"along b": "over 50", "at 6° from [101]": "over 50", "at 6° from [10−1]": "over 50"}, "electron_density_of_states_mass_mₑ": 11, "effective_density_of_conduction_states_at_300_K_per_cm3": 8.7e+20, "conduction_bottom_at": "zone-boundary point k = (0, 0, 0.5)", "distance_to_the_next_conduction_band_of_its_spin_eV": 3.54, "distance_to_the_conduction_bottom_of_the_other_spin_eV": 3.61, "hole_mass_mₑ": 8.0, "hole_masses_by_direction_mₑ": {"at 9° from [101]": 3.6, "at 3° from [10−1]": 11, "along b": "over 50"}, "hole_density_of_states_mass_mₑ": 5.6, "effective_density_of_valence_states_at_300_K_per_cm3": 3.3e+20, "valence_top_at": "zone-boundary point k = (0.5, 0.5, −0.5)", "distance_to_the_next_valence_band_of_its_spin_eV": 0.03, "distance_to_the_valence_top_of_the_other_spin_eV": 0.11}, "structure": {"cell": {"a": 8.059, "b": 6.142, "c": 9.877, "beta": 107.04}, "sites": [["Rb", "1a", 0, 0, 0], ["Rb", "2m", 0.4136, 0, 0.8085], ["Rb", "2n", 0.1441, 0.5, 0.7068], ["Eu", "1h", 0.5, 0.5, 0.5], ["Mo", "2m", 0.1996, 0, 0.4054], ["Mo", "2n", 0.2907, 0.5, 0.1019], ["O", "2m", 0.0279, 0, 0.6588], ["O", "2m", 0.2791, 0, 0.261], ["O", "2n", 0.1025, 0.5, 0.1555], ["O", "2n", 0.4769, 0.5, 0.2614], ["O", "4o", 0.2845, 0.2417, 0.5055], ["O", "4o", 0.295, 0.2711, -0.0034]], "relaxed_in": "r²SCAN", "starting_structure": "a guess, made by putting other elements into another crystal's structure, and relaxing or resizing it with learned potentials"}, "ground_state": {"method": "r²SCAN", "program": "dft", "energy_above_hull_meV_per_atom": 0, "magnetic_order": "ferromagnetic", "kind_of_order_is_decided_in_this_method": false}, "notes_on_the_results": {"notes": ["Electrons, whose edge lies at the zone-boundary point k = (0, 0, 0.5): 68 mₑ along b, 85 at 6° from [101] and 450 at 6° from [10−1], with a harmonic mean of 100. Their density-of-states mass, that of one band with both spins which would hold as many carriers as all their valleys do, is 10.7 mₑ. At the edge's own wavevector, the next band of its spin lies 3.58 eV higher. Among the states within 0.1 eV of the edge, that vertical distance falls to about 3.54 eV. The other spin's edge lies about 3.61 eV higher.", "Holes, whose edge lies at the zone-boundary point k = (0.5, 0.5, −0.5): 3.59 mₑ at 9° from [101], 10.9 at 3° from [10−1] and 180 along b, with a harmonic mean of 7.98. Their density-of-states mass, that of one band with both spins which would hold as many carriers as all their valleys do, is 5.63 mₑ. At the edge's own wavevector, the next band of its spin lies 0.17 eV lower. Among the states within 0.1 eV of the edge, that vertical distance falls to about 0.03 eV. The other spin's edge lies about 0.11 eV lower.", "HSE06 puts the conduction bottom at zone-boundary point k = (0.5, 0, −0.5), so the electrons' masses may differ from these.", "HSE06 puts the valence top at zone-boundary point k = (0.5, 0, −0.5), so the holes' masses may differ from these.", "The gap of these bands, 0.69 eV, is well under HSE06's, 3.06, so their edges may be other states than the real ones, or have other shapes.", "The remaining notes are on the crystal's structure and ground state.", "Its Eu has a moment of about 6 μB, which marks it as trivalent, or nearly so. The real trivalent ion has no moment in its ground state, since its orbital moment, which is left out here, cancels its spin. r²SCAN also puts its one empty majority-spin 4f level at or just above the Fermi level, which closes any real gap or makes it far too narrow.", "The magnetic order is undecided, since the lowest states are too close to rank with confidence."], "on_the_method": {"known_error": "We have no test on magnets or on bands as narrow as its electrons' and holes', whose masses depend strongly on the functional, and whose real carriers often hop as small polarons."}}, "run_times": {"this_property": ["r²SCAN single point with band energies, 4 runs (26 atoms, 96 k-points, spin-polarised): from 63 s (bands at 39 k-points) to 2.5 min (bands at 216 k-points) on 16 vCPUs (Intel Xeon), summing to 7.8 min.", "BoltzTraP2, band interpolation and Boltzmann transport (26 atoms, 17 bands, 215 irreducible k-points): 4 s on 4 vCPUs (AMD EPYC).", "Together these used 2.1 vCPU-hours."]}}